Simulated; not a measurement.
{"formula": "Cs3Tm2BiTe6", "space_group": "C2/m", "property": "relaxed structure and formation energy", "method": {"name": "r²SCAN+rVV10", "program": "Our DFT code, and our DFT code for spin–orbit coupling"}, "notes": ["A learned potential took the relaxation's first steps, and DFT finished it. No distortion of lower symmetry was looked for, except any that an order of spins or orbitals brings, so the crystal may be unstable against one.", "The values with spin–orbit coupling rest on a further run, with no atom moved. All the others leave it out. In our tests on four compounds of Pb, formation energies lay 0.12 eV per atom below measured enthalpies on average without the coupling, and 0.03 below with it.", "The hull is built from a list of measured and predicted phases of these elements, in the same method. Most of those were relaxed by a learned potential and then loosely by DFT, which in a few left the potential's cell as it was.", "A label such as Cs1 counts that element's sites, in the structure's order.", "Our list of phases has no other structure of this formula, so none was compared.", "Tm is calculated as trivalent, with its 4f electrons held in the core, so their moment and levels are left out. Its PAW file is pslibrary's, regenerated with an added f projector that was set by agreement with VASP.", "Without spin–orbit coupling, the gap in r²SCAN+rVV10 of a compound of Pb, Bi or Po can be far wider than the real one, as it is in PbTe and Bi₂Te₃.", "With spin–orbit coupling a gap in r²SCAN+rVV10 is usually too narrow, so it needn't be nearer the real one than the gap without."], "structure": {"cell": {"a": 7.798, "b": 13.504, "c": 9.203, "beta": 106.39}, "sites": [["Cs", "2a", 0, 0, 0], ["Cs", "4g", 0, 0.3362, 0], ["Tm", "4h", 0, 0.167, 0.5], ["Bi", "2d", 0, 0.5, 0.5], ["Te", "4i", 0.2214, 0, 0.6893], ["Te", "8j", 0.2343, 0.3293, 0.6905]], "relaxed_in": "r²SCAN+rVV10", "before_relaxation": {"source": "a calculated one from the Alexandria database", "space_group": "C2/m", "cell": {"a": 7.916, "b": 13.711, "c": 9.282, "beta": 106.51}, "sites": [["Cs", "2a", 0, 0, 0], ["Cs", "4g", 0, 0.3355, 0], ["Tm", "4h", 0, 0.1669, 0.5], ["Bi", "2d", 0, 0.5, 0.5], ["Te", "4i", 0.2209, 0, 0.688], ["Te", "8j", 0.2337, 0.3292, 0.6887]]}}, "values": {"formation_energy_eV_per_atom": -1.329, "energy_above_hull_meV_per_atom": 3, "band_gap_eV": 2.2, "gap_is_direct": false, "least_direct_gap_eV": 2.49, "density_g_per_cm3": 6.11, "volume_Å3_per_atom": 38.74, "magnetic_order_without_4f_moments": "none", "formation_energy_with_spin_orbit_eV_per_atom": -1.301, "band_gap_with_spin_orbit_eV": 1.56, "least_direct_gap_with_spin_orbit_eV": 1.61, "dimensions_of_bonding": 3, "is_polar": false, "nearest_neighbours_Å": {"Tm–Te": 3.07, "Bi–Te": 3.14, "Cs–Te": 3.73}, "neighbours": {"Cs1": "6 Te (2 at 3.73 and 4 at 3.79 Å)", "Cs2": "6 Te (2 at 3.75, 2 at 3.78 and 2 at 3.79 Å)", "Tm": "6 Te at 3.07 Å [TmTe₆ octahedron, angles 85 to 93°]", "Bi": "6 Te (2 at 3.14 and 4 at 3.15 Å) [BiTe₆ octahedron, angles 86 to 94°]", "Te1": "2 Tm at 3.07 Å, 1 Bi at 3.14 Å and 3 Cs (1 at 3.73 and 2 at 3.78 Å)", "Te2": "2 Tm at 3.07 Å, 1 Bi at 3.15 Å and 3 Cs (1 at 3.75 and 2 at 3.79 Å)"}, "lowest_mixture_of_other_formulas": [{"formula": "CsTmTe2", "space_group": "P6_3/mmc", "share_of_atoms": 0.667, "formation_energy_eV_per_atom": -1.627, "structure_is_by_analogy": true}, {"formula": "CsBiTe2", "space_group": "R-3m", "share_of_atoms": 0.333, "formation_energy_eV_per_atom": -0.742, "structure_is_by_analogy": true}], "energy_above_that_mixture_meV_per_atom": 3}, "notes_on_the_results": {"notes": ["Through its 6 Te, Tm shares edges with 3 Tm and 3 Bi. Through its 6 Te, Bi shares edges with 6 Tm. That count leaves out Cs.", "The formation energy is relative to bcc Cs, hcp Tm (with weak ferromagnetic 5d moments in r²SCAN+rVV10; another order or stacking of that metal may lie slightly lower), rhombohedral Bi and trigonal Te.", "Formation energies here have false steps from one lanthanide to the next. The energy above the hull mostly cancels these steps. These calculations overstate the lanthanides' contraction. In our r²SCAN tests against measured cells, insulators' volumes were typically 2% too large with Pr or Nd and 1 to 2% too small with Dy to Tm, against 0.5% too large with Y, La or Lu. Tm's empty 4f level may really lie below the conduction band, and narrow the gap.", "No moments survive from a start with parallel spins.", "The band gap is indirect, from a point near k = (0.07, 0.24, −0.03) to the zone-boundary point k = (0, 1, 0). The least direct gap lies at the zone-boundary point k = (0.5, 0.5, −0.5). Here k is in the reciprocal axes of the conventional cell.", "The earlier builds can't add it with PAW files that hold 4f electrons in the core. The two runs' gaps are 1.55 eV with the coupling and 2.18 eV without it, and the gap that is given adds that change to the ground state's own."], "on_the_method": {"known_error": "On compounds with a large volume per atom in our tests, it missed measured formation enthalpies by 0.06 eV per atom and volumes by 1.7% on average. Its competing phases and elements may have used any of our builds. Put on one zero, their energies agreed within 0.13 meV per atom in nine of ten, but about one magnetic run in fifty ended in another state."}}, "run_times": {"relaxation_and_ground_state": ["The learned potential PET-OMat, first guess at the structure, which DFT may not use (12 atoms): 8 s on 4 vCPUs (AMD EPYC).", "Our DFT code, r²SCAN+rVV10 single point (12 atoms, 3×3×3 k-mesh, spin-polarised): 43 s on 4 vCPUs (Intel Xeon).", "Our DFT code, r²SCAN+rVV10 relaxation, 2 runs (12 atoms): 12 s (3×3×3 k-mesh, 6 steps) and 19 s (100 k-points, 2 steps) on 16 vCPUs (Intel Xeon).", "Our DFT code, r²SCAN+rVV10 single point with band energies, 3 runs (12 atoms, 3×3×3 k-mesh): from 11 s (bands at 23 k-points) to 21 s (bands at 62 k-points) on 16 vCPUs (Intel Xeon), summing to 45 s.", "Our DFT code, r²SCAN+rVV10 single point with band energies (12 atoms, 16 k-points, bands at 11 k-points): 23 s on 4 vCPUs (Intel Xeon).", "Our DFT code, r²SCAN+rVV10+SOC single point with band energies (12 atoms, 16 k-points, bands at 11 k-points, with a search for the band edges over many further k-points): 5.2 min on 4 vCPUs (Intel Xeon).", "Together these used 46 vCPU-minutes."]}}